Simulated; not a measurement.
{"formula": "ZrGeTe3Se", "space_group": "Cmc2_1", "property": "spin–orbit splittings at the band edges", "method": {"name": "r²SCAN with spin–orbit coupling", "program": "dft", "known_error": "In our tests on 11 semiconductors with no atom heavier than tellurium, r²SCAN's split-off energies were typically 5% under the measured ones (in Carrier and Wei, arXiv:cond-mat/0403409), while its gaps are usually too narrow, and its spin splittings have had only one test against measurement (Sakano et al., arXiv:1205.3005)."}, "notes": ["The bands, and so the gap, were made self-consistent with spin–orbit coupling, with no atom moved.", "Coordinates of k are in the reciprocal axes of the conventional cell.", "The remaining notes are on the crystal's structure and ground state.", "Without spin–orbit coupling, a narrow gap in r²SCAN+rVV10 of a compound of Sb, Te, Hg or Tl can be too wide as well as too narrow.", "With spin–orbit coupling a gap in r²SCAN+rVV10 is usually too narrow, so it needn't be nearer the real one than the gap without."], "structure": {"cell": {"a": 3.943, "b": 15.867, "c": 11.04}, "sites": [["Zr", "4a", 0, 0.1515, 0], ["Ge", "4a", 0, 0.2718, 0.1914], ["Te", "4a", 0, 0.1178, 0.7259], ["Te", "4a", 0, 0.2189, 0.4214], ["Te", "4a", 0, 0.4861, 0.4706], ["Se", "4a", 0, 0.3985, 0.6643]], "relaxed_in": "r²SCAN+rVV10", "starting_structure": "a calculated one from the Open Quantum Materials Database"}, "values": {"r²SCAN_gap_without_the_coupling_eV": 0.63, "r²SCAN_gap_with_the_coupling_eV": 0.47, "valence_top_at": "near k = (0.01, 0.96, 0)", "conduction_bottom_at": "near k = (0, 0, 0.42)", "valence_spin_splitting_meV": 36, "valence_spin_splitting_coefficient_α_eV_Å": 0.83, "conduction_spin_splitting_meV": 0}, "ground_state": {"method": "r²SCAN+rVV10", "program": "dft", "energy_above_hull_meV_per_atom": 47, "magnetic_order": "none"}, "notes_on_the_results": {"notes": ["Without the coupling, the valence edge at the zone-boundary point k = (0, 1, 0) has three levels within 530 meV. With it, the second pair of levels there lies 224 meV lower than the first, and the third 680 meV lower. The closest fit to one threefold level has a split-off energy of 346 meV. That doesn't count as a value, since levels so far apart may be unrelated, and fit by chance.", "Without the coupling, the conduction edge isn't a threefold level that lies clear of the other bands, so it gets no split-off energy.", "Spins at the valence edge: the band's two branches lie 36 meV apart. The edge lies 0.028 Å⁻¹ from the zone-boundary point k = (0, 1, 0), where time reversal makes them meet, and 7.8 meV higher than the band there. Near that point they part by 2αk, with a linear coefficient α of 0.83 eV Å along [1 0 0], 0.23 along [0 1 0], and next to nothing at right angles to both. The spins keep mostly to one axis, along [0 1 0]. Their component along it makes up 100% of their squared length, with each direction of k weighted by its splitting squared. But the spin–orbit field that splits the branches keeps less to one axis than the spins do, since they follow it more fully along some axes than along others. The field's share, which is the largest α² over the sum of α² along α's three principal axes, is 93%, and counts as the overall share. Rashba's pattern makes up 45% of the spins' squared length, with the same weights.", "Spins at the conduction edge: the band's two branches lie within 1 meV of each other. The edge lies 0.047 Å⁻¹ from the zone-boundary point k = (0, 0, 0.5), where time reversal makes them meet, and 19 meV lower than the band there. That is more than the splitting, so the edge has been moved by something else, and no linear coefficient describes it."]}, "run_times": {"this_property": ["r²SCAN single point, 2 runs (12 atoms): 11 s (24 k-points) and 23 s (120 k-points) on 4 vCPUs (Intel Xeon).", "r²SCAN single point with band energies (12 atoms, 80 k-points, bands at 100 k-points): 20 s on 16 vCPUs (AMD EPYC).", "r²SCAN single point with band energies, 2 runs (12 atoms, 80 k-points): 33 s (bands at 7 k-points) and 35 s (bands at 8 k-points) on 4 vCPUs (Intel Xeon).", "r²SCAN+SOC single point with band energies (12 atoms, 81 k-points, with a search for the band edges over many further k-points): 71 s on 16 vCPUs (AMD EPYC).", "Together these used 31 vCPU-minutes."]}}